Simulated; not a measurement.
{"formula": "RbCu3S2", "space_group": "C2/m", "property": "electronic permittivity and Born charges", "method": {"name": "HSE06 perturbation theory, with the ions held, on the structure from r²SCAN", "program": "dft", "known_error": "In our tests of HSE06 on 19 crystals without moments, the electronic permittivity was typically 2% from the measured one, and at worst 35% too low."}, "notes": ["The indices and the reflectance, at normal incidence, hold well below the gap and above the vibrations, and the polarisability is by Clausius and Mossotti's relation. A single permittivity is a mean over directions, and the single index and the reflectance follow from the mean electronic permittivity. The principal indices are listed lowest first, and the birefringence is their spread.", "Tensors have x along a and y in the plane of a and b, and a Born tensor is that of the atom at its site's listed position, with a row for each direction of the field. An element's sites are numbered in the structure's order.", "The structure's stability wasn't tested in HSE06.", "The remaining notes are on the crystal's structure and ground state.", "A real form can lie above another if it is made at high pressure or temperature. DFT can also misrank two forms, as r²SCAN puts rutile above anatase, and hcp Co above bcc.", "r²SCAN puts Cu's and Ag's filled d levels too high, so such a compound's gap is typically 0.6 to 1.1 eV too narrow, and can close."], "caution": "Some of these results are doubtful; see the notes after them.", "structure": {"cell": {"a": 14.586, "b": 3.889, "c": 8.481, "beta": 111.84}, "sites": [["Rb", "4i", 0.1352, 0, 0.0428], ["Cu", "4i", 0.0645, 0, 0.4123], ["Cu", "4i", 0.3098, 0, 0.576], ["Cu", "4i", 0.4077, 0, 0.367], ["S", "4i", 0.1903, 0, 0.6791], ["S", "4i", 0.4749, 0, 0.75]], "relaxed_in": "r²SCAN", "starting_structure": "a calculated one from the Materials Project"}, "values": {"electronic_permittivity": 5.91, "refractive_index": 2.43, "principal_refractive_indices": [2.188, 2.538, 2.551], "birefringence": 0.363, "reflectance_below_the_gap": 0.174, "electronic_polarisability_Å3_per_formula_unit": 16.5, "electronic_permittivity_tensor": [[6.44, 0, 0], [0, 6.51, 0], [0, 0, 4.79]], "born_charges_e": [{"site": "Rb", "mean": 1.44, "tensor": [[1.14, 0, 0.03], [0, 1.13, 0], [0.03, 0, 2.05]]}, {"site": "Cu1", "mean": 0.7, "tensor": [[0.55, 0, 0.35], [0, 1.11, 0], [0.18, 0, 0.46]]}, {"site": "Cu2", "mean": 0.74, "tensor": [[0.94, 0, -0.21], [0, 0.78, 0], [0, 0, 0.49]]}, {"site": "Cu3", "mean": 0.7, "tensor": [[0.76, 0, -0.17], [0, 1.06, 0], [-0.13, 0, 0.29]]}, {"site": "S1", "mean": -1.82, "tensor": [[-1.67, 0, -0.05], [0, -2.25, 0], [-0.09, 0, -1.53]]}, {"site": "S2", "mean": -1.77, "tensor": [[-1.71, 0, 0.06], [0, -1.83, 0], [0.02, 0, -1.76]]}]}, "ground_state": {"method": "r²SCAN", "program": "dft", "energy_above_hull_meV_per_atom": 39, "magnetic_order": "none"}, "notes_on_the_results": {"notes": ["Those differ slightly, which adds to the error of any difference between the runs, and can by itself fail a check.", "The field's first k-mesh was too coarse, so HSE06's response is from a finer one.", "Where the gap without exact exchange is narrow or closed, as it is here, HSE06's electronic permittivity can be far off.", "The remaining notes are on the crystal's structure and ground state.", "The crystal lies 39 meV per atom above another structure of this formula, one built by analogy with a form of CsCu₃S₂, in space group P-3m1."]}, "run_times": {"this_property": ["HSE06 single point (12 atoms, 36 k-points): 20 s on 16 vCPUs (Intel Xeon).", "HSE06 DFPT permittivity and Born charges with their ground state (12 atoms, 36 k-points): 22 min on 16 vCPUs (Intel Xeon).", "r²SCAN DFPT permittivity and Born charges with their ground state (12 atoms, 36 k-points): 2.3 min on 16 vCPUs (Intel Xeon).", "r²SCAN DFPT permittivity and Born charges with their ground state (12 atoms, 108 k-points, 525-point k-mesh for the density and further k-points of its own for the field's response): 6.8 min on 16 vCPUs (Intel Xeon).", "HSE06 DFPT permittivity and Born charges with their ground state (12 atoms, 180 k-points, further k-points of its own for the field's response): 17 min on 32 vCPUs (Intel Xeon).", "Together these used 17 vCPU-hours."]}}